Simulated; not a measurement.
{"formula": "MgPt15Zn4", "space_group": "P4/mmm", "property": "relaxed structure and formation energy", "method": {"name": "r²SCAN", "program": "our DFT code", "known_error": "On alloys and other crystals with few anions or none in our tests, it missed measured formation enthalpies by 0.05 eV per atom and volumes by 1.5% on average. Its competing phases and elements may have used any of our builds. Put on one zero, their energies agreed within 0.13 meV per atom in nine of ten, but about one magnetic run in fifty ended in another state."}, "notes": ["A learned potential took the relaxation's first steps, and DFT finished it. No distortion of lower symmetry was looked for, except any that an order of spins or orbitals brings, so the crystal may be unstable against one.", "The values with spin–orbit coupling rest on a further run, with no atom moved. All the others leave it out. In our tests on six compounds, our DFT code and VASP differed by 0.01 eV per atom on average in the coupling's effect on the formation energy.", "The hull is built from a list of measured and predicted phases of these elements, in the same method. Most of those were relaxed by a learned potential and then loosely by DFT, which in a few left the potential's cell as it was.", "In our tests the cohesive energies of 22 transition metals missed by 0.4 eV per atom on average, and a compound carries its elements' errors in proportion.", "The states at the Fermi level are averaged over about 0.1 eV.", "A label such as Pt1 counts that element's sites, in the structure's order.", "The formation energy is relative to hcp Mg, fcc Pt and hcp Zn.", "Our list of phases has no other structure of this formula, so none was compared."], "values": {"formation_energy_eV_per_atom": -0.417, "energy_above_hull_meV_per_atom": 0, "cohesive_energy_eV_per_atom": 5.06, "band_gap_eV": 0.0, "states_at_fermi_level_per_eV_per_atom": 0.91, "unenhanced_sommerfeld_coefficient_mJ_per_K2_per_mol_of_atoms": 2.14, "density_g_per_cm3": 17.96, "volume_Å3_per_atom": 14.85, "magnetic_order": "none", "formation_energy_with_spin_orbit_eV_per_atom": -0.391, "band_gap_with_spin_orbit_eV": 0.0, "states_at_fermi_level_with_spin_orbit_per_eV_per_atom": 0.96, "dimensions_of_bonding": 3, "is_polar": false, "nearest_neighbours_Å": {"Pt–Zn": 2.74, "Pt–Pt": 2.75, "Mg–Pt": 2.76}, "neighbours": {"Mg": "12 Pt (4 at 2.76 and 8 at 2.78 Å) [cuboctahedron]", "Pt1": "4 Mg at 2.76 Å and 8 Pt at 2.78 Å [cuboctahedron]", "Pt2, Pt3, Pt4 and Pt6": "4 Zn at 2.74 to 2.76 Å and 8 Pt at 2.75 to 2.76 Å [cuboctahedron]", "Pt5": "8 Pt (2 at 2.75, 4 at 2.76 and 2 at 2.78 Å), 2 Zn at 2.76 Å and 2 Mg at 2.78 Å [cuboctahedron]", "Zn1 and Zn2": "12 Pt at 2.74 to 2.76 Å [cuboctahedron]"}, "shortest_distances_of_other_pairs_Å": {"Zn–Zn": 3.87, "Mg–Mg": 3.9, "Mg–Zn": 3.94}, "lowest_mixture_of_other_formulas": [{"formula": "Pt3Zn", "space_group": "Pm-3m", "share_of_atoms": 0.6, "formation_energy_eV_per_atom": -0.364, "structure_is_from": "the Materials Project"}, {"formula": "MgPt6Zn", "space_group": "P4/mmm", "share_of_atoms": 0.4, "formation_energy_eV_per_atom": -0.497, "structure_is_from": "Alexandria"}], "energy_above_that_mixture_meV_per_atom": 0}, "structure": {"cell": {"a": 3.903, "c": 19.496}, "sites": [["Mg", "1a", 0, 0, 0], ["Pt", "1c", 0.5, 0.5, 0], ["Pt", "2e", 0, 0.5, 0.5], ["Pt", "2h", 0.5, 0.5, 0.2009], ["Pt", "2h", 0.5, 0.5, 0.4004], ["Pt", "4i", 0, 0.5, 0.1018], ["Pt", "4i", 0, 0.5, 0.3007], ["Zn", "2g", 0, 0, 0.2019], ["Zn", "2g", 0, 0, 0.4004]], "relaxed_in": "r²SCAN", "before_relaxation": {"source": "a calculated one from the Alexandria database", "space_group": "P4/mmm", "cell": {"a": 3.923, "c": 19.831}, "sites": [["Mg", "1a", 0, 0, 0], ["Pt", "1c", 0.5, 0.5, 0], ["Pt", "2e", 0, 0.5, 0.5], ["Pt", "2h", 0.5, 0.5, 0.2007], ["Pt", "2h", 0.5, 0.5, 0.4004], ["Pt", "4i", 0, 0.5, 0.1014], ["Pt", "4i", 0, 0.5, 0.3006], ["Zn", "2g", 0, 0, 0.2014], ["Zn", "2g", 0, 0, 0.4002]]}}, "notes_on_the_results": {"notes": ["The relaxed crystal is itself among the listed phases, one from Alexandria.", "No lower state came from starting with parallel or opposed spins."]}, "run_times": {"relaxation_and_ground_state": ["The learned potential PET-MAD, first guess at the structure, which DFT may not use (20 atoms): 19 s on 4 vCPUs (AMD EPYC).", "Our DFT code, r²SCAN single point, 2 runs (20 atoms): 19 s (128 k-points, light settings) and 21 s (32 k-points, spin-polarised) on 4 vCPUs (Intel Xeon).", "Our DFT code, r²SCAN single point, 13 runs (20 atoms): from 9 s (128 k-points, spin-polarised, light settings) to 38 s (864 k-points) on 16 vCPUs (Intel Xeon), summing to 4.7 min.", "Our DFT code, r²SCAN relaxation, 2 runs (20 atoms, 5 steps): 12 s (128 k-points) and 48 s (864 k-points) on 16 vCPUs (Intel Xeon).", "Our DFT code, r²SCAN single point with band energies (20 atoms, 144 k-points, bands at 111 k-points): 29 s on 16 vCPUs (Intel Xeon).", "Our DFT code, r²SCAN single point with density of states (20 atoms, 98 k-points, 784-point k-mesh for the density of states): 34 s on 16 vCPUs (Intel Xeon).", "Our DFT code, r²SCAN+SOC single point with density of states (20 atoms, 98 k-points, 784-point k-mesh for the density of states): 96 s on 16 vCPUs (Intel Xeon).", "Together these used 2.3 vCPU-hours."]}}